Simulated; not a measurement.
{"formula": "NaAgSrI4", "space_group": "Imma", "property": "relaxed structure and formation energy", "method": {"name": "r²SCAN+rVV10", "program": "our DFT code"}, "notes": ["A learned potential took the relaxation's first steps, and DFT finished it. No distortion of lower symmetry was looked for, except any that an order of spins or orbitals brings, so the crystal may be unstable against one.", "The values with spin–orbit coupling rest on a further run, with no atom moved. All the others leave it out. In our tests on six compounds, our DFT code and VASP differed by 0.01 eV per atom on average in the coupling's effect on the formation energy.", "The hull is built from a list of measured and predicted phases of these elements, in the same method. Most of those were relaxed by a learned potential and then loosely by DFT, which in a few left the potential's cell as it was.", "In our tests the cohesive energies of 22 transition metals missed by 0.4 eV per atom on average, and a compound carries its elements' errors in proportion.", "A label such as I1 counts that element's sites, in the structure's order.", "The formation energy is relative to bcc Na, fcc Ag, fcc Sr (ferromagnetic in r²SCAN+rVV10, unlike the real metal; the moments lower that metal by about 8 meV per Sr atom) and solid I₂.", "Our list of phases has no other structure of this formula, so none was compared.", "r²SCAN+rVV10 puts Cu's and Ag's filled d levels too high, so such a compound's gap is typically 1 to 2 eV too narrow, and can close.", "With spin–orbit coupling a gap in r²SCAN+rVV10 is usually too narrow, so it needn't be nearer the real one than the gap without."], "values": {"formation_energy_eV_per_atom": -1.3, "energy_above_hull_meV_per_atom": 31, "cohesive_energy_eV_per_atom": 3.02, "band_gap_eV": 3.03, "gap_is_direct": true, "least_direct_gap_eV": 3.03, "density_g_per_cm3": 4.44, "volume_Å3_per_atom": 38.82, "magnetic_order": "none", "formation_energy_with_spin_orbit_eV_per_atom": -1.283, "band_gap_with_spin_orbit_eV": 2.77, "least_direct_gap_with_spin_orbit_eV": 2.77, "dimensions_of_bonding": 3, "is_polar": false, "nearest_neighbours_Å": {"Ag–I": 2.8, "Na–I": 3.17, "Sr–I": 3.25}, "neighbours": {"Na": "6 I (4 at 3.17 and 2 at 3.21 Å) [NaI₆ octahedron]", "Ag": "4 I (2 at 2.80 and 2 at 2.91 Å) [AgI₄ tetrahedron, angles 100 to 125°]", "Sr": "6 I (2 at 3.25 and 4 at 3.27 Å) [SrI₆ octahedron]", "I1": "1 Ag at 2.80 Å, 2 Na at 3.17 Å and 1 Sr at 3.25 Å", "I2": "1 Ag at 2.91 Å, 1 Na at 3.21 Å and 2 Sr at 3.27 Å"}, "lowest_mixture_of_other_formulas": [{"formula": "SrI2", "space_group": "Pnma", "share_of_atoms": 0.429, "formation_energy_eV_per_atom": -1.944, "structure_is_from": "the Materials Project"}, {"formula": "AgI", "space_group": "P6_3mc", "share_of_atoms": 0.286, "formation_energy_eV_per_atom": -0.269, "structure_is_from": "the Materials Project"}, {"formula": "NaI", "space_group": "Fm-3m", "share_of_atoms": 0.286, "formation_energy_eV_per_atom": -1.472, "structure_is_from": "the Materials Project"}], "energy_above_that_mixture_meV_per_atom": 31}, "structure": {"cell": {"a": 9.01, "b": 9.415, "c": 12.812}, "sites": [["Na", "4c", 0.25, 0.25, 0.25], ["Ag", "4e", 0, 0.25, 0.6465], ["Sr", "4a", 0, 0, 0], ["I", "8h", 0, 0.0139, 0.2531], ["I", "8i", 0.2476, 0.25, 0.5006]], "relaxed_in": "r²SCAN+rVV10", "before_relaxation": {"source": "a calculated one from the Alexandria database", "space_group": "Imma", "cell": {"a": 9.176, "b": 9.514, "c": 13.136}, "sites": [["Na", "4c", 0.25, 0.25, 0.25], ["Ag", "4e", 0, 0.25, 0.6432], ["Sr", "4a", 0, 0, 0], ["I", "8h", 0, 0.0103, 0.2495], ["I", "8i", 0.249, 0.25, 0.4996]]}}, "notes_on_the_results": {"notes": ["Through its 6 I, Na shares edges with 2 Na and 4 Sr, and corners with 6 Ag. Through its 4 I, Ag shares corners with 6 Na and 6 Sr. Through its 6 I, Sr shares edges with 4 Na and 2 Sr, and corners with 6 Ag.", "No moments survive from a start with parallel spins.", "The band gap is direct, at Γ."], "on_the_method": {"known_error": "On compounds with a large volume per atom in our tests, it missed measured formation enthalpies by 0.06 eV per atom and volumes by 1.7% on average. Its competing phases and elements may have used any of our builds. Put on one zero, their energies agreed within 0.13 meV per atom in nine of ten, but about one magnetic run in fifty ended in another state."}}, "run_times": {"relaxation_and_ground_state": ["The learned potential PET-MAD, first guess at the structure, which DFT may not use (14 atoms): 17 s on 4 vCPUs (Intel Xeon).", "Our DFT code, r²SCAN+rVV10 single point, 2 runs (14 atoms, 16 k-points): 14 s and 31 s (spin-polarised) on 4 vCPUs (Intel Xeon).", "Our DFT code, r²SCAN+rVV10 relaxation, 2 runs (14 atoms): 21 s (72 k-points, 2 steps) and 32 s (16 k-points, 7 steps) on 16 vCPUs (Intel Xeon).", "Our DFT code, r²SCAN+rVV10 single point with band energies (14 atoms, 16 k-points, bands at 55 k-points): 12 s on 16 vCPUs (AMD EPYC).", "Our DFT code, r²SCAN+rVV10 single point with band energies (14 atoms, 16 k-points, bands at 4 k-points): 19 s on 4 vCPUs (Intel Xeon).", "Our DFT code, r²SCAN+rVV10+SOC single point with band energies, 2 runs (14 atoms, 16 k-points): 20 s (with a search for the band edges over many further k-points) and 21 s (bands at 10 k-points) on 16 vCPUs (Intel Xeon).", "Together these used 34 vCPU-minutes."]}}